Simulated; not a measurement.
{"formula": "YSc2Zr3N6", "space_group": "C2/m", "property": "relaxed structure and formation energy", "method": {"name": "r²SCAN", "program": "dft", "known_error": "On compounds other than oxides and halides in our tests, it missed measured formation enthalpies by 0.06 eV per atom and volumes by 1.6% on average. Its competing phases and elements may have used any of our builds. Put on one zero, their energies agreed within 0.13 meV per atom in nine of ten, but about one magnetic run in fifty ended in another state."}, "notes": ["A learned potential took the relaxation's first steps, and DFT finished it. No distortion of lower symmetry was looked for, except any that an order of spins or orbitals brings, so the crystal may be unstable against one.", "The hull is built from a list of measured and predicted phases of these elements, in the same method. Most of those were relaxed by a learned potential and then loosely by DFT, which in a few left the potential's cell as it was.", "In our tests the cohesive energies of 22 transition metals missed by 0.4 eV per atom on average, and a compound carries its elements' errors in proportion.", "The states at the Fermi level are averaged over about 0.1 eV.", "A label such as Zr1 counts that element's sites, in the structure's order.", "Our list of phases has no other structure of this formula, so none was compared."], "values": {"formation_energy_eV_per_atom": -2.036, "energy_above_hull_meV_per_atom": 26, "cohesive_energy_eV_per_atom": 6.87, "band_gap_eV": 0.0, "states_at_fermi_level_per_eV_per_atom": 0.25, "unenhanced_sommerfeld_coefficient_mJ_per_K2_per_mol_of_atoms": 0.58, "density_g_per_cm3": 6.08, "volume_Å3_per_atom": 12.21, "magnetic_order": "none", "dimensions_of_bonding": 3, "is_polar": false, "nearest_neighbours_Å": {"Zr–N": 2.23, "Sc–N": 2.3, "Y–N": 2.36}, "neighbours": {"Y": "6 N (2 at 2.36 and 4 at 2.37 Å), 6 Sc at 3.25 Å and 6 Zr (2 at 3.26 and 4 at 3.27 Å) [YN₆ octahedron]", "Sc": "6 N at 2.30 Å, 3 Y at 3.25 Å, 3 Sc at 3.25 Å and 6 Zr (2 at 3.25 and 4 at 3.26 Å) [ScN₆ octahedron]", "Zr1": "6 N (2 at 2.24 and 4 at 2.30 Å), 6 Zr (2 at 3.24 and 4 at 3.26 Å), 2 Y at 3.26 Å and 4 Sc at 3.26 Å [ZrN₆ octahedron, angles 87 to 93°]", "Zr2": "6 N (2 at 2.23, 2 at 2.31 and 2 at 2.32 Å), 6 Zr (3 at 3.24, 2 at 3.26 and 1 at 3.28 Å), 4 Sc (2 at 3.25 and 2 at 3.26 Å) and 2 Y at 3.27 Å [ZrN₆ octahedron]", "N1": "3 Zr (1 at 2.24 and 2 at 2.32 Å), 2 Sc at 2.30 Å and 1 Y at 2.36 Å", "N2": "3 Zr (1 at 2.23, 1 at 2.30 and 1 at 2.31 Å), 2 Sc at 2.30 Å and 1 Y at 2.37 Å"}, "lowest_mixture_of_other_formulas": [{"formula": "ScZrN2", "space_group": "P4/mmm", "share_of_atoms": 0.667, "formation_energy_eV_per_atom": -2.106, "structure_is_from": "OQMD"}, {"formula": "YZrN2", "space_group": "R-3m", "share_of_atoms": 0.333, "formation_energy_eV_per_atom": -1.974, "structure_is_from": "Alexandria"}], "energy_above_that_mixture_meV_per_atom": 26}, "structure": {"cell": {"a": 5.637, "b": 9.762, "c": 5.65, "beta": 109.46}, "sites": [["Y", "2a", 0, 0, 0], ["Sc", "4g", 0, 0.3333, 0], ["Zr", "2d", 0, 0.5, 0.5], ["Zr", "4h", 0, 0.1679, 0.5], ["N", "4i", 0.2574, 0, 0.7443], ["N", "8j", 0.2431, 0.3286, 0.7433]], "relaxed_in": "r²SCAN", "before_relaxation": {"source": "a calculated one from the Alexandria database", "space_group": "C2/m", "cell": {"a": 5.673, "b": 9.806, "c": 5.687, "beta": 109.47}, "sites": [["Y", "2a", 0, 0, 0], ["Sc", "4g", 0, 0.3334, 0], ["Zr", "2d", 0, 0.5, 0.5], ["Zr", "4h", 0, 0.1678, 0.5], ["N", "4i", 0.2583, 0, 0.7457], ["N", "8j", 0.2434, 0.3284, 0.745]]}}, "notes_on_the_results": {"notes": ["Through its 6 N, Y shares edges with 6 Sc and 6 Zr, and corners with 6 Zr. Through its 6 N, Sc shares edges with 3 Y, 3 Sc and 6 Zr, and corners with 6 Zr. Through its 6 N, each Zr shares edges with 2 Y, 4 Sc and 6 Zr, and corners with 2 Y and 4 Sc.", "The formation energy is relative to hcp Y (ferromagnetic in r²SCAN, unlike the real metal; the moments lower that metal by about 40 meV per Y atom), hcp Sc (ferromagnetic in r²SCAN, unlike the real metal; the moments lower that metal by about 40 meV per Sc atom), ω-Zr (lower in r²SCAN than its usual form) and N₂ molecules.", "No lower state came from starting with parallel spins."]}, "run_times": {"relaxation_and_ground_state": ["The learned potential PET-MAD, first guess at the structure, which DFT may not use (12 atoms): 13 s on 4 vCPUs (Intel Xeon).", "r²SCAN single point, 2 runs (12 atoms): 11 s (4×4×4 k-mesh, spin-polarised) and 11 s (240 k-points, light settings) on 4 vCPUs (AMD EPYC).", "r²SCAN single point, 3 runs (12 atoms): from 9 s (240 k-points, spin-polarised, light settings) to 15 s (600 k-points) on 16 vCPUs (AMD EPYC), summing to 33 s.", "r²SCAN relaxation, 2 runs (12 atoms): 12 s (256 k-points, 5 steps) and 17 s (600 k-points, 3 steps) on 16 vCPUs (AMD EPYC).", "r²SCAN single point with band energies (12 atoms, 288 k-points, bands at 454 k-points): 16 s on 16 vCPUs (AMD EPYC).", "Together these used 23 vCPU-minutes."]}}